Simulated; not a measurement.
{"formula": "V3Cr2Al", "space_group": "P4/mmm", "property": "altermagnetism and spin splitting", "method": {"name": "r²SCAN", "program": "dft", "known_error": "Its classing of a given order agreed with a second analysis for all 137 antiferromagnets in our tests, so it is as sure as the calculated order and structure."}, "notes": ["In the calculated order, spins are opposed in all of the Cr–V2 pairs at 2.51 Å and in all of the Cr–V1 pairs at 2.60 Å. An element's sites are numbered as they come in the structure. The real crystal's pattern can be another.", "The remaining notes are on the crystal's structure and ground state.", "r²SCAN puts the magnetic metals Cr, Fe and Co too low in energy beside many of their compounds, so one that has been made can seem unstable, most of all where that element is among its competing phases.", "r²SCAN can give a metal moments that are too large, or that the real one lacks, and can choose the wrong order."], "structure": {"cell": {"a": 3.033, "c": 8.77}, "sites": [["V", "1a", 0, 0, 0], ["V", "2g", 0, 0, 0.3162], ["Cr", "2h", 0.5, 0.5, 0.1678], ["Al", "1d", 0.5, 0.5, 0.5]], "relaxed_in": "r²SCAN", "starting_structure": "a calculated one from the Alexandria database"}, "values": {"is_altermagnet": false, "largest_spin_moment_within_a_sphere_μB": 1.55}, "ground_state": {"method": "r²SCAN", "program": "dft", "energy_above_hull_meV_per_atom": 103, "magnetic_order": "antiferromagnetic"}, "notes_on_the_results": {"notes": ["It isn't an altermagnet, since a translation takes one spin's atoms to the other's, which makes the two spins' bands the same at every k-point. None of the orders that were searched is one."]}}